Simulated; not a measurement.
{"formula": "C38H20N4O2", "space_group": "P-1", "property": "electric field gradients and quadrupole couplings", "method": {"name": "r²SCAN+rVV10", "program": "dft", "known_error": "In our tests on 74 crystals, 83 quadrupole couplings of various elements lay typically 10% from the measured ones, and within 25% four times in five, though small ones can be far off."}, "notes": ["The gradients are for atoms at rest. Vzz is the tensor's principal value of largest size. A coupling is the size of eQVzz/h, for the isotope's tabulated quadrupole moment Q (Stone, IAEA, INDC(NDS)-0833, 2021). A site's number counts its element's sites in the structure's order.", "Our tests had no ²H, and no ¹⁴N in a molecule. Where water or a CH₃, NH₃ or NH₄ group turns, a measured coupling is an average, and can be far smaller."], "caution": "The crystal's structure or ground state is in some doubt; see the notes after the results.", "structure": {"cell": {"a": 7.051, "b": 9.464, "c": 10.428, "alpha": 111.11, "beta": 104.93, "gamma": 91.24}, "sites": [["C", "2i", 0.0165, 0.0859, 0.3029], ["C", "2i", 0.0425, 0.3476, 0.4726], ["C", "2i", 0.0648, 0.6116, 0.6415], ["C", "2i", 0.0843, 0.195, 0.445], ["C", "2i", 0.0864, 0.8742, 0.8071], ["C", "2i", 0.1077, 0.4594, 0.6141], ["C", "2i", 0.1298, 0.723, 0.7827], ["C", "2i", 0.1926, 0.1582, 0.5615], ["C", "2i", 0.2136, 0.4187, 0.7284], ["C", "2i", 0.234, 0.6792, 0.8953], ["C", "2i", 0.2378, 0.7016, 0.2757], ["C", "2i", 0.2544, 0.2657, 0.6982], ["C", "2i", 0.2632, 0.2694, 0.0985], ["C", "2i", 0.2724, 0.5316, 0.8691], ["C", "2i", 0.3796, 0.2618, 0.2277], ["C", "2i", 0.3927, 0.5348, 0.3831], ["C", "2i", 0.4305, 0.1143, 0.2143], ["C", "2i", 0.4394, 0.3806, 0.3621], ["C", "2i", 0.452, 0.6477, 0.5165], ["H", "2i", 0.046, 0.9688, 0.2809], ["H", "2i", 0.137, 0.9595, 0.9152], ["H", "2i", 0.1406, 0.686, 0.1708], ["H", "2i", 0.1577, 0.7436, 0.356], ["H", "2i", 0.2249, 0.0417, 0.5409], ["H", "2i", 0.282, 0.7651, 1.0033], ["H", "2i", 0.3333, 0.2339, 0.7855], ["H", "2i", 0.3463, 0.4982, 0.9566], ["H", "2i", 0.3704, 0.7804, 0.3027], ["H", "2i", 0.4185, 0.7625, 0.5316], ["O", "2i", 0.2907, 0.5531, 0.265], ["N", "2i", 0.1646, 0.2601, 0.9873], ["N", "2i", 0.4735, 0.9943, 0.2056]], "relaxed_in": "r²SCAN+rVV10", "starting_structure": "a measured one from the Crystallography Open Database"}, "values": {"sites": {"C1": {"Vzz_1e21_V_per_m2": 2.92, "asymmetry": 0.26}, "C2": {"Vzz_1e21_V_per_m2": 2.63, "asymmetry": 0.03}, "C3": {"Vzz_1e21_V_per_m2": 2.64, "asymmetry": 0.09}, "C4": {"Vzz_1e21_V_per_m2": 2.83, "asymmetry": 0.08}, "C5": {"Vzz_1e21_V_per_m2": 3.11, "asymmetry": 0.22}, "C6": {"Vzz_1e21_V_per_m2": 2.63, "asymmetry": 0.06}, "C7": {"Vzz_1e21_V_per_m2": 2.78, "asymmetry": 0.07}, "C8": {"Vzz_1e21_V_per_m2": 2.78, "asymmetry": 0.35}, "C9": {"Vzz_1e21_V_per_m2": 2.91, "asymmetry": 0.09}, "C10": {"Vzz_1e21_V_per_m2": 3.18, "asymmetry": 0.24}, "C11": {"Vzz_1e21_V_per_m2": 5.22, "asymmetry": 0.11}, "C12": {"Vzz_1e21_V_per_m2": 3.14, "asymmetry": 0.23}, "C13": {"Vzz_1e21_V_per_m2": -3.15, "asymmetry": 0.07}, "C14": {"Vzz_1e21_V_per_m2": 2.93, "asymmetry": 0.27}, "C15": {"Vzz_1e21_V_per_m2": 1.35, "asymmetry": 0.3}, "C16": {"Vzz_1e21_V_per_m2": -3.07, "asymmetry": 0.09}, "C17": {"Vzz_1e21_V_per_m2": -3.32, "asymmetry": 0.09}, "C18": {"Vzz_1e21_V_per_m2": 2.96, "asymmetry": 0.28}, "C19": {"Vzz_1e21_V_per_m2": 1.17, "asymmetry": 0.72}, "H1": {"Vzz_1e21_V_per_m2": 2.88, "asymmetry": 0.06, "isotope": "2H", "quadrupole_coupling_size_MHz": 0.199, "highest_NQR_line_MHz": 0.152}, "H2": {"Vzz_1e21_V_per_m2": 2.89, "asymmetry": 0.06, "isotope": "2H", "quadrupole_coupling_size_MHz": 0.199, "highest_NQR_line_MHz": 0.152}, "H3": {"Vzz_1e21_V_per_m2": 2.69, "asymmetry": 0.1, "isotope": "2H", "quadrupole_coupling_size_MHz": 0.186, "highest_NQR_line_MHz": 0.144}, "H4": {"Vzz_1e21_V_per_m2": 2.69, "asymmetry": 0.09, "isotope": "2H", "quadrupole_coupling_size_MHz": 0.186, "highest_NQR_line_MHz": 0.144}, "H5": {"Vzz_1e21_V_per_m2": 2.88, "asymmetry": 0.06, "isotope": "2H", "quadrupole_coupling_size_MHz": 0.199, "highest_NQR_line_MHz": 0.152}, "H6": {"Vzz_1e21_V_per_m2": 2.8, "asymmetry": 0.07, "isotope": "2H", "quadrupole_coupling_size_MHz": 0.194, "highest_NQR_line_MHz": 0.149}, "H7": {"Vzz_1e21_V_per_m2": 2.82, "asymmetry": 0.06, "isotope": "2H", "quadrupole_coupling_size_MHz": 0.195, "highest_NQR_line_MHz": 0.149}, "H8": {"Vzz_1e21_V_per_m2": 2.87, "asymmetry": 0.06, "isotope": "2H", "quadrupole_coupling_size_MHz": 0.199, "highest_NQR_line_MHz": 0.152}, "H9": {"Vzz_1e21_V_per_m2": 2.67, "asymmetry": 0.09, "isotope": "2H", "quadrupole_coupling_size_MHz": 0.184, "highest_NQR_line_MHz": 0.142}, "H10": {"Vzz_1e21_V_per_m2": 2.89, "asymmetry": 0.12, "isotope": "2H", "quadrupole_coupling_size_MHz": 0.2, "highest_NQR_line_MHz": 0.156}, "O": {"Vzz_1e21_V_per_m2": 16.7, "asymmetry": 0.47, "isotope": "17O", "quadrupole_coupling_size_MHz": 10.3, "highest_NQR_line_MHz": 2.98}, "N1": {"Vzz_1e21_V_per_m2": -7.86, "asymmetry": 0.11, "Vzz_axis": "towards a neighbouring C", "isotope": "14N", "quadrupole_coupling_size_MHz": 3.88, "highest_NQR_line_MHz": 3.02}, "N2": {"Vzz_1e21_V_per_m2": -7.98, "asymmetry": 0.26, "Vzz_axis": "towards a neighbouring C", "isotope": "14N", "quadrupole_coupling_size_MHz": 3.94, "highest_NQR_line_MHz": 3.22}}}, "ground_state": {"method": "r²SCAN+rVV10", "program": "dft", "energy_above_hull_meV_per_atom": 250, "magnetic_order": "none"}, "notes_on_the_results": {"notes": ["By Löwdin's projections, N1's p orbital along the axis of Vzz holds 1.49 electrons, and the two across it 1.10 each on average; N2's p orbital along the axis of Vzz holds 1.49 electrons, and the two across it 1.11 each on average. These counts move charge from anions to cations, so they compare only between sites with like neighbours, and to about 0.03 electron. In our tests such counts followed large changes of a gradient, but not always those of about 10%.", "The remaining notes are on the crystal's structure and ground state.", "In our tests on crystals of molecules, so narrow a gap in r²SCAN+rVV10 was typically 25 to 40% narrower than HSE06's, which may itself be too narrow."]}, "run_times": {"this_property": ["r²SCAN+rVV10 single point with electric field gradients (64 atoms, 80 k-points): 19 s on 16 vCPUs (AMD EPYC).", "r²SCAN+rVV10 single point (64 atoms, 80 k-points): 37 s on 16 vCPUs (AMD EPYC).", "Together these used 15 vCPU-minutes."]}}